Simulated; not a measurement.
{"formula": "CaY2PdO6", "space_group": "P2_1/c", "property": "relaxed structure and formation energy", "method": {"name": "r²SCAN", "program": "dft", "known_error": "On oxides and halides in our tests, it missed measured formation enthalpies by 0.07 eV per atom and volumes by 1% on average. Its competing phases and elements may have used any of our builds. Put on one zero, their energies agreed within 0.13 meV per atom in nine of ten, but about one magnetic run in fifty ended in another state."}, "notes": ["The hull is built from a list of measured and predicted phases of these elements, in the same method. Most of those were relaxed by a learned potential and then loosely by DFT, which in a few left the potential's cell as it was.", "In our tests the cohesive energies of 22 transition metals missed by 0.4 eV per atom on average, and a compound carries its elements' errors in proportion.", "A label such as O1 counts that element's sites, in the structure's order.", "Our list of phases has no other structure of this formula, so none was compared.", "In our tests on compounds of Rh, Ir, Pd, Pt or Au with oxygen or a halogen, the gap in r²SCAN was typically 30 to 50% narrower than HSE06's, which may itself be too wide."], "caution": "Some of these results are doubtful; see the notes after them.", "structure": {"cell": {"a": 5.441, "b": 5.82, "c": 9.636, "beta": 124.69}, "sites": [["Y", "4e", 0.2643, 0.066, 0.7421], ["Ca", "2a", 0, 0, 0], ["Pd", "2d", 0.5, 0, 0.5], ["O", "4e", 0.1309, 0.0724, 0.2698], ["O", "4e", 0.2554, 0.6765, 0.0567], ["O", "4e", 0.4132, 0.2121, 0.0826]], "relaxed_in": "r²SCAN", "before_relaxation": {"source": "a guess, made by putting other elements into a known structure and scaling its cell", "space_group": "P2_1/c", "cell": {"a": 5.627, "b": 5.738, "c": 9.758, "beta": 125.08}, "sites": [["Y", "4e", 0.2606, 0.048, 0.7496], ["Ca", "2a", 0, 0, 0], ["Pd", "2d", 0.5, 0, 0.5], ["O", "4e", 0.1637, 0.0249, 0.2523], ["O", "4e", 0.2563, 0.7054, 0.0469], ["O", "4e", 0.3449, 0.2103, 0.048]]}}, "values": {"formation_energy_eV_per_atom": -2.733, "energy_above_hull_meV_per_atom": 62, "cohesive_energy_eV_per_atom": 5.88, "band_gap_eV": 2.16, "gap_is_direct": false, "least_direct_gap_eV": 2.28, "density_g_per_cm3": 5.56, "volume_Å3_per_atom": 12.55, "magnetic_order": "none", "dimensions_of_bonding": 3, "is_polar": false, "nearest_neighbours_Å": {"Pd–O": 1.99, "Ca–O": 2.22, "Y–O": 2.24}, "neighbours": {"Y": "8 O at 2.24 to 3.02 Å [1 more O at 3.45 Å]", "Ca": "6 O (2 at 2.22, 2 at 2.28 and 2 at 2.31 Å) [CaO₆ octahedron, angles 83 to 97°]", "Pd": "6 O (2 at 1.99 and 4 at 2.02 Å) [PdO₆ octahedron]", "O1": "1 Pd at 2.02 Å, 2 Y at 2.24 and 2.29 Å and 1 Ca at 2.31 Å", "O2": "1 Pd at 1.99 Å, 1 Ca at 2.22 Å and 3 Y (1 at 2.26, 1 at 2.66 and 1 at 2.73 Å)", "O3": "1 Pd at 2.02 Å, 1 Ca at 2.28 Å and 3 Y (1 at 2.28, 1 at 2.47 and 1 at 3.02 Å)"}, "shortest_distances_of_other_pairs_Å": {"Y–Ca": 3.17, "Y–Pd": 3.25, "Y–Y": 3.82, "Ca–Pd": 3.96}, "lowest_mixture_of_other_formulas": [{"formula": "Y2Pd2O7", "space_group": "Fd-3m", "share_of_atoms": 0.458, "formation_energy_eV_per_atom": -2.147, "structure_is_from": "Alexandria"}, {"formula": "Y2O3", "space_group": "Ia-3", "share_of_atoms": 0.292, "formation_energy_eV_per_atom": -3.871, "structure_is_from": "the Materials Project"}, {"formula": "Ca6PdO8", "space_group": "Fm-3m", "share_of_atoms": 0.25, "formation_energy_eV_per_atom": -2.724, "structure_is_by_analogy": true}], "energy_above_that_mixture_meV_per_atom": 62}, "notes_on_the_results": {"notes": ["DFT reaches this structure both by itself and after a learned potential has taken the relaxation's first steps. No distortion of lower symmetry was looked for, except any that an order of spins or orbitals brings, so the crystal may be unstable against one.", "The crystal's relaxation moved far from the starting structure.", "Through its 8 O, Y shares faces with 1 Ca and 1 Pd, edges with 4 Y, 2 Ca and 2 Pd, and corners with 6 Y, 1 Ca and 1 Pd. Through its 6 O, Ca shares faces with 2 Y, edges with 4 Y, and corners with 2 Y and 6 Pd. Through its 6 O, Pd shares faces with 2 Y, edges with 4 Y, and corners with 2 Y and 6 Ca.", "The formation energy is relative to fcc Ca, hcp Y (ferromagnetic in r²SCAN, unlike the real metal; the moments lower that metal by about 40 meV per Y atom), fcc Pd (ferromagnetic in r²SCAN, unlike the real metal; the moments lower that metal by about 10 meV per Pd atom) and O₂ molecules.", "No moments survive from a start with parallel spins.", "The band gap is indirect, from the zone-boundary point k = (0.5, 0, −1) to the zone-boundary point k = (0.5, 0.5, −0.5). The least direct gap lies at the zone-boundary point k = (0.5, 0.5, −0.5). Here k is in the reciprocal axes of the conventional cell."]}, "run_times": {"relaxation_and_ground_state": ["The learned potential PET-MAD, first guess at the structure, which DFT may not use (20 atoms): 18 s on 4 vCPUs (AMD EPYC).", "r²SCAN single point, 2 runs (20 atoms, 36 k-points, spin-polarised): 22 to 29 s each on 4 vCPUs (AMD EPYC).", "r²SCAN single point (20 atoms, 150 k-points): 10 s on 16 vCPUs (AMD EPYC).", "r²SCAN relaxation (20 atoms, 36 k-points, 6 steps): 10 s on 16 vCPUs (AMD EPYC).", "r²SCAN relaxation (20 atoms, 24 k-points, 6 steps): 19 s on 4 vCPUs (AMD EPYC).", "r²SCAN single point with band energies (20 atoms, 36 k-points, bands at 93 k-points): 14 s on 16 vCPUs (AMD EPYC).", "r²SCAN single point with band energies (20 atoms, 36 k-points, bands at 27 k-points): 17 s on 4 vCPUs (AMD EPYC).", "Together these used 16 vCPU-minutes."]}}